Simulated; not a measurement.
{"formula": "GaAlO3", "space_group": "Pna2_1", "property": "orbital make-up of the electronic states", "method": {"name": "r²SCAN, with Löwdin's projections of the states", "program": "our DFT code", "known_error": "In our tests on 61 crystals, our DFT code and VASP agreed within 0.05 eV on a centre and 1 point on a share nine times in ten, but another choice of orbitals often changes a share by 10 to 60% of itself, and typically moves a centre by 0.1 eV, or by 0.3 for an early metal's d and 0.7 for a metal's p."}, "notes": ["Our DFT code projects the states on free atoms' orbitals, made orthogonal by Löwdin's method, and our own script averages over energy, so counts and shares are approximate.", "A shell's centre is the mean energy of the middle 80% of its filled states, over all its element's atoms, and its marks are the means around their 10% and 90% points. Its count includes its share of the bonds, so a formally empty shell has one too.", "What a shell has below the lowest energy that is counted, as in the 2s bands of N, O and F, is left out, so its count can be short.", "Energies are from the valence-band top, and states are counted down to −12 eV, or −17 for Ga 4s. A shell may have gaps between its marks, so its centre is a mean and needn't be a level. Weight in a distant band can pull a mark far out, and the centre too.", "The shares of the highest filled and the lowest empty state are means over any states that are degenerate with them. Those within 0.3 eV can differ, since a flatter band nearby can outweigh that state.", "The remaining notes are on the crystal's structure and ground state.", "The gap in r²SCAN is typically 20 to 30% too narrow, by our tests."], "caution": "Some of these results are doubtful; see the notes after them.", "values": {"filled_shells": {"Ga 4s": {"electrons_per_atom": 0.5, "centre_eV": -5.73, "lower_mark_eV": -6.6, "upper_mark_eV": -3.3}, "Ga 4p": {"electrons_per_atom": 0.7, "centre_eV": -3.57, "lower_mark_eV": -5.6, "upper_mark_eV": -1.5}, "Al 3p": {"electrons_per_atom": 0.6, "centre_eV": -3.84, "lower_mark_eV": -5.8, "upper_mark_eV": -1.8}, "O 2p": {"electrons_per_atom": 5.1, "centre_eV": -2.61, "lower_mark_eV": -5.6, "upper_mark_eV": -0.5}}, "shares_within_0.3_eV_of_the_valence_band_top_percent": {"O 2p": 97, "the rest": 2}, "shares_within_0.3_eV_of_the_conduction_band_bottom_percent": {"Ga 4s": 39, "O 2p": 6, "Ga 4p": 2, "Al 3p": 2, "the rest": 51}, "shares_of_the_highest_filled_state_percent": {"O 2p": 98, "the rest": 2}, "shares_of_the_lowest_empty_state_percent": {"Ga 4s": 41, "O 2p": 3, "the rest": 55}}, "structure": {"cell": {"a": 4.931, "b": 8.504, "c": 9.164}, "sites": [["Ga", "4a", 0.1726, 0.032, 0], ["Ga", "4a", 0.19, 0.3516, 0.2147], ["Al", "4a", 0.171, 0.3457, 0.7979], ["Al", "4a", 0.1863, 0.6634, 0.9933], ["O", "4a", 0.0064, 0.173, 0.8577], ["O", "4a", 0.009, 0.4894, 0.3686], ["O", "4a", 0.0236, 0.824, 0.8801], ["O", "4a", 0.1439, 0.3354, 0.604], ["O", "4a", 0.1572, 0.6706, 0.629], ["O", "4a", 0.1568, 0.0072, 0.5977]], "relaxed_in": "r²SCAN", "starting_structure": "a calculated one from the Materials Project"}, "ground_state": {"method": "r²SCAN", "program": "our DFT code", "energy_above_hull_meV_per_atom": 27, "magnetic_order": "none"}, "notes_on_the_results": {"notes": ["The rest of the states lies in shells that aren't named, such as most elements' outer s, or in no orbital, as between the atoms. At the conduction-band bottom it is so large that the named shells are a poor description."]}, "run_times": {"this_property": ["Our DFT code, r²SCAN single point with density of states (40 atoms, 45 k-points, 462-point k-mesh for the density of states): 84 s on 16 vCPUs (AMD EPYC)."]}}